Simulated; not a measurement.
{"material": "In₀.₀₆₂₅Al₀.₉₃₇₅N/In₀.₀₆₂₅Al₀.₈₁₂₅Ga₀.₁₂₅N on AlN(10−10)", "family": "junctions of wurtzite nitrides and oxides", "design": {"substrate": "AlN", "face": "10-10", "first": "In0.0625Al0.9375N", "second": "In0.0625Al0.8125Ga0.125N"}, "junction": "In₀.₀₆₂₅Al₀.₉₃₇₅N/In₀.₀₆₂₅Al₀.₈₁₂₅Ga₀.₁₂₅N on AlN(10−10)", "substrate": "AlN", "face": "10-10", "method": "VASP. Each layer is strained to the substrate's lattice and relaxed in r²SCAN+rVV10. Its band edges are HSE06's, plus the shift that spin–orbit coupling gives the valence edge in r²SCAN. A superlattice of the two, relaxed in r²SCAN, lines them up. An alloy's conduction edge is the centre of its lowest unfolded valley.", "check_against_measurements": {"summary": "Against ten measured wurtzite junctions, all with GaN or ZnO as one side, changes in the barrier for holes were worse than predicting none. That comes from ScAlN on GaN, which missed a second-hand value (Jin et al., 2020, as quoted by Lonergan et al., 2026) by 0.79 eV. Our DFT code gives the same barrier within 0.01, and the cause is unchecked. Scandium was left out of these rules after that was seen. The other nine missed by 0.07 on average, where their measured barriers average only 0.11 and none is over 0.25, so they miss the bar too. Of four barriers for electrons, two came out at about half the measured value, and one at over twice it. Larger barriers are unchecked, and the gaps weren't scored.", "properties": {"barrier for electrons": {"bar": "missed, with only four measured junctions against the six needed, which were 0.18 eV off on barriers that average 0.33", "least_change_taken_as_resolved": "0.35 eV"}, "barrier for holes": {"bar": "missed, with an error in a change of 0.25 eV, or 0.09 without one junction with scandium, where predicting no change has 0.17 and the bar is half of that", "least_change_taken_as_resolved": "0.35 eV"}}, "failed": {"barrier for holes, counting one junction with scandium, which was then left out of the family": "an error in a change of 0.25 eV, against a bar of 0.09 and 0.17 for predicting no change"}}, "limits": "The atoms are at rest and the interfaces abrupt. Each layer is taken as coherent and uniform, whether or not it could be grown so. This method's gaps are mostly too small, by up to about 0.3 eV in cubic III–V compounds, 0.5 in cubic II–VI ones and 0.9 in ZnO, so it can close a narrow gap that is really open. An alloy's small cell can split its top valence bands without any strain, which lifts its valence edge. The small cell also mixes the valleys, so the conduction edge can lie 0.3 eV above the cell's lowest level, and is then uncertain by about 0.1.", "definition": "A barrier is the step in energy that a carrier meets in passing from the first layer into the second, as the mean of the superlattice's two interfaces. For electrons it is the second layer's conduction edge less the first's, and for holes the first layer's valence edge less the second's.", "barriers_eV": {"HSE06": {"electrons": -0.157, "holes": -0.108}, "HSE06 with spin–orbit coupling": {"electrons": -0.157, "holes": -0.106}}, "alignment_as_calculated": "of type I, with both carriers in the second layer, though its smaller barrier is near enough to zero for the method's error to change the type", "first_layer": {"material": "In0.0625Al0.9375N", "cell": "one special quasirandom structure of 32 atoms", "unstrained_a_by_Vegards_law_A": 3.129, "mean_strain_in_plane_percent": -0.9, "strain_along_growth_axis_percent": 0.59, "mean_tensile_stress_in_plane_GPa": -4.0, "mean_bond_lengths_A": {"Al–N": 1.887, "In–N": 2.075}, "band_gap_eV": {"HSE06": 5.041, "HSE06 with spin–orbit coupling": 5.039}, "HSE06_valleys_above_conduction_edge_eV": {"Γ": [0.0], "U": [1.03, 1.07, 1.03], "K": [1.21], "M": [1.8, 1.94, 1.8]}, "r2SCAN_splitting_of_top_two_valence_bands_by_strain_and_the_cells_low_symmetry_eV": 0.067, "structure_before_relaxing": {"cell_A": [[9.94, 0.0, 0.0], [0.0, 6.204, 0.0], [0.0, -3.102, 5.449]], "symbols": ["In", "N", "Al", "N", "Al", "N", "Al", "N", "Al", "N", "Al", "N", "Al", "N", "Al", "N", "Al", "N", "Al", "N", "Al", "N", "Al", "N", "Al", "N", "Al", "N", "Al", "N", "Al", "N"], "positions_A": [[1.242, -0.0, 1.816], [3.106, -0.0, 1.816], [3.728, 1.551, 0.908], [0.621, 1.551, 0.908], [1.242, -1.551, 4.541], [3.106, -1.551, 4.541], [3.728, -0.0, 3.633], [0.621, -0.0, 3.633], [1.242, 3.102, 1.816], [3.106, 3.102, 1.816], [3.728, 4.653, 0.908], [0.621, 4.653, 0.908], [1.242, 1.551, 4.541], [3.106, 1.551, 4.541], [3.728, 3.102, 3.633], [0.621, 3.102, 3.633], [6.212, -0.0, 1.816], [8.076, -0.0, 1.816], [8.698, 1.551, 0.908], [5.591, 1.551, 0.908], [6.212, -1.551, 4.541], [8.076, -1.551, 4.541], [8.698, -0.0, 3.633], [5.591, -0.0, 3.633], [6.212, 3.102, 1.816], [8.076, 3.102, 1.816], [8.698, 4.653, 0.908], [5.591, 4.653, 0.908], [6.212, 1.551, 4.541], [8.076, 1.551, 4.541], [8.698, 3.102, 3.633], [5.591, 3.102, 3.633]]}, "structure_after_relaxing": {"cell_A": [[9.94, 0.0, 0.0], [0.0, 6.204, 0.0], [0.0, -3.102, 5.452]], "symbols": ["In", "N", "Al", "N", "Al", "N", "Al", "N", "Al", "N", "Al", "N", "Al", "N", "Al", "N", "Al", "N", "Al", "N", "Al", "N", "Al", "N", "Al", "N", "Al", "N", "Al", "N", "Al", "N"], "positions_A": [[1.242, -0.0, 1.829], [3.352, 0.0, 1.826], [3.762, 1.57, 0.895], [0.562, 1.671, 0.828], [1.212, -1.543, 4.552], [3.124, -1.546, 4.553], [3.763, 0.0, 3.656], [0.56, 0.0, 3.776], [1.211, 3.102, 1.804], [3.122, 3.102, 1.815], [3.762, 4.634, 0.895], [0.562, 4.533, 0.828], [1.212, 1.543, 4.552], [3.124, 1.546, 4.553], [3.695, 3.102, 3.63], [0.649, 3.102, 3.624], [6.184, 0.0, 1.82], [8.095, -0.0, 1.826], [8.632, 1.567, 0.896], [5.644, 1.564, 0.893], [6.197, -1.561, 4.54], [8.072, -1.566, 4.543], [8.631, 0.0, 3.653], [5.644, 0.0, 3.643], [6.198, 3.102, 1.829], [8.074, 3.102, 1.84], [8.632, 4.637, 0.896], [5.644, 4.64, 0.893], [6.197, 1.561, 4.54], [8.072, 1.566, 4.543], [8.677, 3.102, 3.631], [5.588, 3.102, 3.626]]}}, "second_layer": {"material": "In0.0625Al0.8125Ga0.125N", "cell": "one special quasirandom structure of 32 atoms", "unstrained_a_by_Vegards_law_A": 3.139, "mean_strain_in_plane_percent": -1.31, "strain_along_growth_axis_percent": 0.87, "mean_tensile_stress_in_plane_GPa": -5.9, "mean_bond_lengths_A": {"Al–N": 1.885, "Ga–N": 1.936, "In–N": 2.073}, "band_gap_eV": {"HSE06": 4.776, "HSE06 with spin–orbit coupling": 4.777}, "HSE06_valleys_above_conduction_edge_eV": {"Γ": [0.0], "U": [1.21, 1.26, 1.2], "K": [1.47], "M": [1.84, 2.13, 1.86]}, "r2SCAN_splitting_of_top_two_valence_bands_by_strain_and_the_cells_low_symmetry_eV": 0.083, "structure_before_relaxing": {"cell_A": [[9.94, 0.0, 0.0], [0.0, 6.204, 0.0], [0.0, -3.102, 5.48]], "symbols": ["Al", "N", "In", "N", "Al", "N", "Al", "N", "Al", "N", "Al", "N", "Al", "N", "Al", "N", "Al", "N", "Al", "N", "Al", "N", "Al", "N", "Ga", "N", "Al", "N", "Al", "N", "Ga", "N"], "positions_A": [[1.242, -0.0, 1.827], [3.106, -0.0, 1.827], [3.728, 1.551, 0.913], [0.621, 1.551, 0.913], [1.242, -1.551, 4.567], [3.106, -1.551, 4.567], [3.728, -0.0, 3.653], [0.621, -0.0, 3.653], [1.242, 3.102, 1.827], [3.106, 3.102, 1.827], [3.728, 4.653, 0.913], [0.621, 4.653, 0.913], [1.242, 1.551, 4.567], [3.106, 1.551, 4.567], [3.728, 3.102, 3.653], [0.621, 3.102, 3.653], [6.212, -0.0, 1.827], [8.076, -0.0, 1.827], [8.698, 1.551, 0.913], [5.591, 1.551, 0.913], [6.212, -1.551, 4.567], [8.076, -1.551, 4.567], [8.698, -0.0, 3.653], [5.591, -0.0, 3.653], [6.212, 3.102, 1.827], [8.076, 3.102, 1.827], [8.698, 4.653, 0.913], [5.591, 4.653, 0.913], [6.212, 1.551, 4.567], [8.076, 1.551, 4.567], [8.698, 3.102, 3.653], [5.591, 3.102, 3.653]]}, "structure_after_relaxing": {"cell_A": [[9.94, 0.0, 0.0], [0.0, 6.204, 0.0], [0.0, -3.102, 5.484]], "symbols": ["Al", "N", "In", "N", "Al", "N", "Al", "N", "Al", "N", "Al", "N", "Al", "N", "Al", "N", "Al", "N", "Al", "N", "Al", "N", "Al", "N", "Ga", "N", "Al", "N", "Al", "N", "Ga", "N"], "positions_A": [[1.177, -0.015, 1.844], [3.04, -0.119, 1.917], [3.714, 1.546, 0.9], [0.648, 1.549, 0.9], [1.188, -1.542, 4.553], [3.049, -1.543, 4.43], [3.698, -0.006, 3.644], [0.614, 0.016, 3.654], [1.188, 3.118, 1.833], [3.056, 3.222, 1.909], [3.683, 4.659, 0.928], [0.627, 4.656, 0.886], [1.234, 1.544, 4.576], [3.135, 1.547, 4.585], [3.683, 3.111, 3.65], [0.683, 3.088, 3.654], [6.245, -0.019, 1.844], [8.131, -0.015, 1.845], [8.681, 1.541, 0.905], [5.814, 1.515, 0.883], [6.237, -1.547, 4.55], [8.113, -1.52, 4.583], [8.68, 0.008, 3.657], [5.607, -0.004, 3.64], [6.235, 3.126, 1.845], [8.167, 3.109, 1.805], [8.693, 4.657, 0.898], [5.58, 4.694, 0.894], [6.166, 1.548, 4.578], [8.053, 1.513, 4.605], [8.697, 3.086, 3.664], [5.587, 3.108, 3.687]]}}, "superlattice_before_relaxing": {"cell_A": [[9.94, 0.0, 0.0], [0.0, 6.204, 0.0], [0.0, 0.0, 21.872]], "symbols": ["In", "N", "Al", "N", "Al", "N", "Al", "N", "Al", "N", "Al", "N", "Al", "N", "Al", "N", "Al", "N", "Al", "N", "Al", "N", "Al", "N", "Al", "N", "Al", "N", "Al", "N", "Al", "N", "In", "N", "Al", "N", "Al", "N", "Al", "N", "Al", "N", "Al", "N", "Al", "N", "Al", "N", "Al", "N", "Al", "N", "Al", "N", "Al", "N", "Al", "N", "Al", "N", "Al", "N", "Al", "N", "Al", "N", "In", "N", "Al", "N", "Al", "N", "Al", "N", "Al", "N", "Al", "N", "Al", "N", "Al", "N", "Al", "N", "Al", "N", "Al", "N", "Ga", "N", "Al", "N", "Al", "N", "Ga", "N", "Al", "N", "In", "N", "Al", "N", "Al", "N", "Al", "N", "Al", "N", "Al", "N", "Al", "N", "Al", "N", "Al", "N", "Al", "N", "Al", "N", "Ga", "N", "Al", "N", "Al", "N", "Ga", "N"], "positions_A": [[1.242, 6.204, 1.829], [3.352, 0.0, 1.826], [3.762, 1.57, 0.895], [0.562, 1.671, 0.828], [1.212, 4.661, 4.552], [3.124, 4.658, 4.553], [3.763, 0.0, 3.656], [0.56, 0.0, 3.776], [1.211, 3.102, 1.804], [3.122, 3.102, 1.815], [3.762, 4.634, 0.895], [0.562, 4.533, 0.828], [1.212, 1.543, 4.552], [3.124, 1.546, 4.553], [3.695, 3.102, 3.63], [0.649, 3.102, 3.624], [6.184, 0.0, 1.82], [8.095, 0.0, 1.826], [8.632, 1.567, 0.896], [5.644, 1.564, 0.893], [6.197, 4.643, 4.54], [8.072, 4.638, 4.543], [8.631, 0.0, 3.653], [5.644, 0.0, 3.643], [6.198, 3.102, 1.829], [8.074, 3.102, 1.84], [8.632, 4.637, 0.896], [5.644, 4.64, 0.893], [6.197, 1.561, 4.54], [8.072, 1.566, 4.543], [8.677, 3.102, 3.631], [5.588, 3.102, 3.626], [1.242, 3.102, 7.281], [3.352, 3.102, 7.278], [3.762, 4.672, 6.346], [0.562, 4.773, 6.28], [1.212, 1.559, 10.004], [3.124, 1.556, 10.005], [3.763, 3.102, 9.107], [0.56, 3.102, 9.228], [1.211, 6.204, 7.255], [3.122, 0.0, 7.267], [3.762, 1.532, 6.346], [0.562, 1.431, 6.28], [1.212, 4.645, 10.004], [3.124, 4.648, 10.005], [3.695, 0.0, 9.082], [0.649, 0.0, 9.075], [6.184, 3.102, 7.272], [8.095, 3.102, 7.277], [8.632, 4.669, 6.348], [5.644, 4.666, 6.345], [6.197, 1.541, 9.992], [8.072, 1.536, 9.994], [8.631, 3.102, 9.105], [5.644, 3.102, 9.094], [6.198, 0.0, 7.281], [8.074, 6.204, 7.292], [8.632, 1.535, 6.348], [5.644, 1.538, 6.345], [6.197, 4.663, 9.992], [8.072, 4.668, 9.994], [8.677, 0.0, 9.083], [5.588, 0.0, 9.078], [1.177, 6.189, 12.747], [3.04, 6.085, 12.821], [3.714, 1.546, 11.803], [0.648, 1.549, 11.803], [1.188, 4.662, 15.456], [3.049, 4.661, 15.333], [3.698, 6.198, 14.548], [0.614, 0.016, 14.558], [1.188, 3.118, 12.737], [3.056, 3.222, 12.812], [3.683, 4.659, 11.831], [0.627, 4.656, 11.79], [1.234, 1.544, 15.479], [3.135, 1.547, 15.489], [3.683, 3.111, 14.553], [0.683, 3.088, 14.558], [6.245, 6.185, 12.747], [8.131, 6.189, 12.749], [8.681, 1.541, 11.809], [5.814, 1.515, 11.787], [6.237, 4.657, 15.454], [8.113, 4.684, 15.487], [8.68, 0.008, 14.561], [5.607, 6.2, 14.543], [6.235, 3.126, 12.749], [8.167, 3.109, 12.709], [8.693, 4.657, 11.802], [5.58, 4.694, 11.798], [6.166, 1.548, 15.482], [8.053, 1.513, 15.508], [8.697, 3.086, 14.568], [5.587, 3.108, 14.591], [1.177, 3.087, 18.231], [3.04, 2.983, 18.305], [3.714, 4.648, 17.287], [0.648, 4.651, 17.288], [1.188, 1.56, 20.94], [3.049, 1.559, 20.818], [3.698, 3.096, 20.032], [0.614, 3.118, 20.042], [1.188, 0.016, 18.221], [3.056, 0.12, 18.297], [3.683, 1.557, 17.315], [0.627, 1.554, 17.274], [1.234, 4.646, 20.964], [3.135, 4.649, 20.973], [3.683, 0.009, 20.038], [0.683, 6.19, 20.042], [6.245, 3.083, 18.231], [8.131, 3.087, 18.233], [8.681, 4.643, 17.293], [5.814, 4.617, 17.271], [6.237, 1.555, 20.938], [8.113, 1.582, 20.971], [8.68, 3.11, 20.045], [5.607, 3.098, 20.027], [6.235, 0.024, 18.233], [8.167, 0.007, 18.193], [8.693, 1.555, 17.286], [5.58, 1.592, 17.282], [6.166, 4.65, 20.966], [8.053, 4.615, 20.993], [8.697, 6.188, 20.052], [5.587, 0.006, 20.075]]}, "superlattice_after_relaxing": {"cell_A": [[9.94, 0.0, 0.0], [0.0, 6.204, 0.0], [0.0, 0.0, 21.872]], "symbols": ["In", "N", "Al", "N", "Al", "N", "Al", "N", "Al", "N", "Al", "N", "Al", "N", "Al", "N", "Al", "N", "Al", "N", "Al", "N", "Al", "N", "Al", "N", "Al", "N", "Al", "N", "Al", "N", "In", "N", "Al", "N", "Al", "N", "Al", "N", "Al", "N", "Al", "N", "Al", "N", "Al", "N", "Al", "N", "Al", "N", "Al", "N", "Al", "N", "Al", "N", "Al", "N", "Al", "N", "Al", "N", "Al", "N", "In", "N", "Al", "N", "Al", "N", "Al", "N", "Al", "N", "Al", "N", "Al", "N", "Al", "N", "Al", "N", "Al", "N", "Al", "N", "Ga", "N", "Al", "N", "Al", "N", "Ga", "N", "Al", "N", "In", "N", "Al", "N", "Al", "N", "Al", "N", "Al", "N", "Al", "N", "Al", "N", "Al", "N", "Al", "N", "Al", "N", "Al", "N", "Ga", "N", "Al", "N", "Al", "N", "Ga", "N"], "positions_A": [[1.228, 6.204, 1.783], [3.341, -0.004, 1.825], [3.762, 1.572, 0.919], [0.554, 1.688, 0.784], [1.213, 4.659, 4.541], [3.123, 4.659, 4.529], [3.76, 0.001, 3.645], [0.567, 0.001, 3.753], [1.209, 3.102, 1.785], [3.118, 3.105, 1.82], [3.758, 4.632, 0.896], [0.56, 4.516, 0.778], [1.215, 1.545, 4.545], [3.125, 1.547, 4.54], [3.695, 3.103, 3.624], [0.649, 3.102, 3.609], [6.187, -0.002, 1.81], [8.101, -0.002, 1.81], [8.628, 1.577, 0.891], [5.643, 1.568, 0.899], [6.202, 4.645, 4.531], [8.077, 4.64, 4.537], [8.636, 0.001, 3.644], [5.646, 0.001, 3.634], [6.199, 3.103, 1.832], [8.073, 3.103, 1.845], [8.631, 4.625, 0.886], [5.641, 4.635, 0.892], [6.2, 1.56, 4.535], [8.077, 1.564, 4.542], [8.68, 3.102, 3.63], [5.59, 3.103, 3.625], [1.235, 3.105, 7.33], [3.347, 3.12, 7.236], [3.763, 4.672, 6.307], [0.565, 4.761, 6.277], [1.169, 1.532, 10.014], [3.037, 1.561, 9.765], [3.764, 3.123, 9.055], [0.545, 3.123, 9.3], [1.213, 6.198, 7.247], [3.123, -0.014, 7.218], [3.758, 1.537, 6.329], [0.57, 1.441, 6.285], [1.219, 4.674, 10.057], [3.129, 4.655, 9.999], [3.693, -0.014, 9.017], [0.633, -0.019, 9.068], [6.188, 3.105, 7.268], [8.101, 3.105, 7.286], [8.637, 4.667, 6.342], [5.648, 4.665, 6.335], [6.249, 1.533, 9.971], [8.124, 1.528, 9.996], [8.628, 3.115, 9.122], [5.653, 3.101, 9.101], [6.199, -0.0, 7.266], [8.074, 6.202, 7.285], [8.639, 1.537, 6.349], [5.644, 1.542, 6.341], [6.183, 4.674, 10.007], [8.067, 4.676, 10.023], [8.678, -0.014, 9.073], [5.593, 0.004, 9.065], [1.187, 6.19, 12.788], [3.052, 6.094, 12.824], [3.698, 1.545, 11.756], [0.657, 1.533, 11.842], [1.195, 4.661, 15.467], [3.059, 4.659, 15.353], [3.705, 6.2, 14.559], [0.616, 0.014, 14.582], [1.191, 3.118, 12.752], [3.063, 3.215, 12.807], [3.688, 4.662, 11.834], [0.628, 4.673, 11.842], [1.237, 1.543, 15.488], [3.138, 1.547, 15.504], [3.688, 3.108, 14.559], [0.686, 3.088, 14.57], [6.239, 6.188, 12.757], [8.124, 6.193, 12.764], [8.684, 1.531, 11.812], [5.801, 1.508, 11.782], [6.234, 4.656, 15.462], [8.112, 4.682, 15.494], [8.68, 0.007, 14.571], [5.608, 6.2, 14.552], [6.231, 3.121, 12.743], [8.168, 3.107, 12.7], [8.693, 4.669, 11.812], [5.582, 4.698, 11.801], [6.168, 1.548, 15.487], [8.054, 1.514, 15.51], [8.696, 3.087, 14.568], [5.591, 3.106, 14.591], [1.181, 3.08, 18.213], [3.042, 2.965, 18.344], [3.705, 4.65, 17.329], [0.656, 4.653, 17.293], [1.227, 1.585, 20.927], [3.122, 1.559, 21.031], [3.7, 3.076, 20.08], [0.618, 3.099, 19.995], [1.188, 0.022, 18.229], [3.056, 0.135, 18.346], [3.689, 1.554, 17.335], [0.627, 1.549, 17.271], [1.227, 4.618, 20.916], [3.128, 4.643, 20.98], [3.681, 0.023, 20.099], [0.697, 6.205, 20.051], [6.242, 3.081, 18.233], [8.128, 3.085, 18.226], [8.683, 4.643, 17.299], [5.806, 4.618, 17.278], [6.178, 1.562, 20.96], [8.052, 1.59, 20.969], [8.676, 3.097, 20.036], [5.595, 3.099, 20.02], [6.236, 0.022, 18.246], [8.172, 0.008, 18.2], [8.692, 1.554, 17.287], [5.582, 1.587, 17.287], [6.176, 4.64, 20.951], [8.053, 4.61, 20.963], [8.696, 6.204, 20.067], [5.579, 0.001, 20.087]]}, "run_times": ["r²SCAN+rVV10 relaxation of a strained layer in VASP, 2 runs (32 atoms): 963 to 1,195 s each on 16 vCPUs (AMD EPYC).", "r²SCAN and HSE06 levels of a strained layer in VASP, 2 runs (32 atoms): 906 to 1,240 s each on 16 vCPUs (AMD EPYC).", "r²SCAN levels of a strained layer, without and with spin–orbit coupling, in VASP, 2 runs (32 atoms): 370 to 549 s each on 16 vCPUs (AMD EPYC).", "r²SCAN relaxation of the superlattice in VASP (128 atoms): 718 s on 60 vCPUs (AMD EPYC)."]}